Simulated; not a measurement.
{"formula": "C4H8AgNO2S", "space_group": "P2_12_12_1", "property": "one free layer's structure and bands, and the energy to peel it off the crystal", "method": {"name": "r²SCAN+rVV10, with HSE06 for the gap that is marked so", "program": "dft", "known_error": "In our tests its exfoliation energies lay within the wide scatter of measurements for three crystals and 35% under the one measurement for a fourth, the gaps of 11 monolayers were on average a fifth narrower than tunnelling spectra give on a substrate (which itself narrows them), and the ionisation energies of three dichalcogenides were within 0.15 eV of the usual values on a substrate, so that with the narrow gaps their affinities came out 0.4 to 0.6 eV too large, while wide-gap BN's ionisation energy was 1.5 eV too small. Those tests were all without HSE06."}, "notes": ["The layers touch through hydrogen atoms and may be held by hydrogen bonds, which hold none of the crystals in our tests.", "The layer is polar, so its ionisation energies and affinities are for its lower face and then its upper one, by the heights in its structure.", "The layer's values leave out spin–orbit coupling.", "The shortest contact between the crystal's layers is O–H.", "The layer was relaxed with about 14 Å of vacuum between its images, keeping its symmetry, and wasn't tested for distortions or unstable vibrations. Its cell is converged to about 0.3% by its stress, with any steps made between relaxations in fixed cells.", "The space group and the ground state are the bulk crystal's, as are the sizes of the errors in the later notes, though their warnings about the method hold for the layer too.", "The remaining notes are on the crystal's structure and ground state.", "r²SCAN+rVV10 puts Cu's and Ag's filled d levels too high, so such a compound's gap is typically 0.6 to 1.1 eV too narrow, and can close."], "caution": "Some of these results are doubtful; see the notes after them.", "structure": {"free_layer": {"layer_group_in_its_standard_setting": "p1", "cell": {"a": 5.111, "b": 5.55, "gamma": 88.64}, "columns": ["element", "x", "y", "height_Å"], "atoms": [["Ag", 0.1125, 0.0117, -0.954], ["C", 0.6651, 0.3676, -1.1], ["C", 0.5265, 0.6079, -0.726], ["C", 0.4291, 0.5748, 0.709], ["C", 0.5845, 0.9919, 1.956], ["O", 0.5442, 0.2106, -1.704], ["O", 0.9003, 0.3495, -0.671], ["N", 0.3089, 0.6739, -1.615], ["H", 0.3782, 0.6971, -2.555], ["H", 0.1809, 0.5356, -1.634], ["H", 0.6702, 0.7512, -0.763], ["H", 0.275, 0.4417, 0.714], ["H", 0.6899, 0.0512, 1.071], ["H", 0.5913, 0.5089, 1.328], ["H", 0.5261, 0.1483, 2.551], ["H", 0.7106, 0.8734, 2.555], ["S", 0.2887, 0.8392, 1.518]], "relaxed_in": "r²SCAN+rVV10"}, "bulk_crystal": {"cell": {"a": 5.01, "b": 5.61, "c": 22.752}, "sites": [["Ag", "4a", -0.0189, 0.1033, 0.3318], ["C", "4a", 0.0313, 0.9169, 0.9579], ["C", "4a", 0.0268, 0.0357, 0.6762], ["C", "4a", 0.1056, 0.3, 0.8425], ["C", "4a", 0.2036, 0.3337, 0.9056], ["O", "4a", 0.0956, 0.6791, 0.7921], ["O", "4a", 0.2389, 0.9339, 0.1552], ["N", "4a", 0.1764, 0.7712, 0.3037], ["H", "4a", 0.0405, 0.3975, 0.9332], ["H", "4a", 0.0831, 0.7673, 0.9863], ["H", "4a", 0.0488, 0.6613, 0.659], ["H", "4a", 0.038, 0.6378, 0.3027], ["H", "4a", 0.0688, 0.3501, 0.5813], ["H", "4a", 0.099, 0.5395, 0.5184], ["H", "4a", 0.134, 0.536, 0.4061], ["H", "4a", 0.2459, 0.2127, 0.7625], ["S", "4a", 0.162, 0.9307, 0.4404]], "relaxed_in": "r²SCAN+rVV10", "starting_structure": "a measured one from the Crystallography Open Database"}}, "values": {"exfoliation_energy_meV_per_Å2": 21.5, "exfoliation_energy_meV_per_atom": 35, "layer_band_gap_eV": 3.86, "layer_gap_is_direct": true, "layer_valence_top_at": "Γ", "layer_conduction_bottom_at": "Γ", "layer_band_gap_hse06_eV": 4.62, "layer_ionisation_energy_eV": [4.96, 4.63], "layer_electron_affinity_eV": [1.09, 0.77], "layer_step_in_vacuum_level_eV": 0.33, "layer_magnetic_order": "none", "layer_thickness_between_outermost_nuclei_Å": 5.11, "layer_strain_when_freed_percent": {"least": -1.5, "greatest": 2.4}, "layer_spacing_in_the_crystal_Å": 5.69, "shortest_contact_between_layers_Å": 2.12}, "ground_state": {"method": "r²SCAN+rVV10", "program": "dft", "energy_above_hull_meV_per_atom": 172, "magnetic_order": "none"}, "notes_on_the_results": {"notes": ["Where the edges lie is less sure than the gap, since other valleys may come close.", "In HSE06, by the DFT code, at the same positions and without spin–orbit coupling or a dipole correction, the layer's gap is 4.62 eV, direct or nearly so. The crystal's gap in HSE06 is 4.88 eV.", "The lowest empty level lies so near the vacuum's that it may be a diffuse state, which spreads out from the layer's faces. Its depth, and so the gap and the affinity, can depend much on the functional."]}, "run_times": {"this_property": ["r²SCAN+rVV10 single point, 13 runs (68 atoms, 40 k-points): 14 to 61 s each on 16 vCPUs, summing to 5.8 min.", "r²SCAN+rVV10 single point, 2 runs (17 atoms, 20 k-points, cell with vacuum): 20 to 21 s each on 4 vCPUs (AMD EPYC).", "r²SCAN+rVV10 relaxation in a fixed cell, 8 runs: from 8 s (17 atoms, 20 k-points, cell with vacuum, 6 steps) to 83 s (68 atoms, 40 k-points, 10 steps) on 16 vCPUs (AMD EPYC), summing to 3.9 min.", "r²SCAN+rVV10 single point with band energies, 2 runs (17 atoms, 20 k-points, cell with vacuum): 9 s (bands at 17 k-points) and 17 s (bands at 74 k-points) on 16 vCPUs (AMD EPYC).", "HSE06 single point with band energies, 2 runs (12 k-points): 21 s (17 atoms, bands at 4 k-points, cell with vacuum) and 49 s (68 atoms, bands at 2 k-points) on 16 vCPUs (AMD EPYC).", "Together these used 3.1 vCPU-hours."]}}